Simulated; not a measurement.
{"formula": "Nd3Se4", "space_group": "I-43d", "property": "Bader charges", "method": {"name": "r²SCAN+rVV10, with Bader's analysis of the density", "program": "our DFT code", "known_error": "In our tests on ten compounds of lanthanides with 4f in the core, our DFT code's charge on the lanthanide was 0.03 to 0.08 e higher than VASP's, and no other element's differed by more."}, "notes": ["A Bader charge is not an oxidation state: in a salt it's usually smaller, and in an alloy it also counts how the atoms share the space.", "Our own script averages the atoms' charges, and gives any maximum of the density on a bond between two like atoms of a non-metal or metalloid to those atoms.", "Electrons between the atoms, as in an electride, count as an atom's unless the density has a maximum there.", "The remaining notes are on the crystal's structure and ground state.", "Nd is calculated as trivalent, with its 4f electrons held in the core, so their moment and levels are left out. Its PAW file is pslibrary's, regenerated with an added f projector that was set by agreement with VASP."], "structure": {"cell": {"a": 8.892}, "sites": [["Nd", "12a", 0.375, 0, 0.25], ["Se", "16c", 0.0743, 0.0743, 0.0743]], "relaxed_in": "r²SCAN+rVV10", "starting_structure": "a calculated one from the Materials Project"}, "values": {"mean_charges_e": {"Nd": 1.75, "Se": -1.31}, "mean_basin_volumes_Å3": {"Nd": 19.7, "Se": 29.2}}, "ground_state": {"method": "r²SCAN+rVV10", "program": "our DFT code", "energy_above_hull_meV_per_atom": 29, "magnetic_order_without_4f_moments": "none"}, "notes_on_the_results": {"notes": ["The remaining notes are on the crystal's structure and ground state.", "An estimate puts this formula's other structure higher. It rests on a stored DFT result in VASP's r²SCAN, shifted by a fit to the scale of our DFT code's r²SCAN+rVV10. Only the shift depends on a structure that a learned potential relaxed."]}, "run_times": {"this_property": ["Our DFT code, r²SCAN+rVV10 single point with Bader charges (14 atoms, 7×7×7 k-mesh): 59 s on 4 vCPUs (AMD EPYC)."]}}